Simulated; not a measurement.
{"material": "amorphous Ge₃₅Se₆₅", "family": "infrared chalcogenide glasses", "design": {"base": "Ge", "second": "Se", "second_percent": 65, "third": null, "third_percent": 0, "fourth": null, "fourth_percent": 0}, "nominal_atomic_percent": {"Ge": 35.0, "Se": 65.0}, "method": "One cell of this glass, which learned potentials quenched from the melt and DFT then relaxed. One cell's values scatter about the glass's. The melts were cooled under a load, which was chosen to bring six trial glasses near their measured densities. So fast a quench leaves more disorder than a real glass has, and the composition may really crystallise or unmix. VASP then calculated the cells in r²SCAN+rVV10 at one k-point, without spin. A cell counts as relaxed if no force is over 0.15 eV/Å. A learned potential proposes how the ions follow a strain or a field, and directions in which it slides are pinned. That can leave one cell's modulus a fifth too high. The moduli are Voigt's averages, an upper bound. Neighbours are counted within 0.4 Å of the sum of their covalent radii but not across four-membered rings, and their means are over the atoms. The mean bond length averages each kind of bond's median. The formation energy is from the elements' crystals and molecules, whose runs had their own cutoff and k-meshes, with no correction. The electrons' responses are plain r²SCAN's. The spectrum is of independent electrons on a finer mesh, with the empty bands raised by HSE06's shift. Tauc's line is fitted where α is 100,000 to 400,000 per cm. The index is at 1550 nm, from that spectrum alone. The index leaves out the defects' absorption, below the Tauc gap or under 0.25 eV in r²SCAN. A nearly gapless cell's index can be a fifth from the others'.", "check_against_measurements": {"summary": "Against measurements on chalcogenide films and glasses, this method's mean error, and its root-mean-square error in a change, were: density 3% low and 4% (32 cases, and 1 with no value); Young's modulus 14% low and 20% (32 cases); index 7% high and 11% (18 cases); dielectric constant κ 4% high and 24% (8 cases, and 2 with no value); Tauc gap 22% low and 29% (27 cases). Over amorphous materials of all sorts, they were 1% high and 2% for 50 bond lengths, and 1% high and 13% for 53 coordination numbers. Between like materials the Tauc gap did no better than predicting no change. There were too few cases to judge dielectric constant κ. No formation energy or thermal conductivity was compared.", "properties": {"density": {"bar": "met", "least_change_taken_as_resolved": "10%"}, "Young's modulus": {"bar": "missed, with an error in a change of 20%, against a bar of 13% and 44% for predicting no change", "least_change_taken_as_resolved": "22%"}, "refractive index": {"bar": "missed, with an error in a change of 11%, against a bar of 3.5% and 22% for predicting no change", "least_change_taken_as_resolved": "13%"}, "mean bond length": {"bar": "missed, with an error in a change of 2.7% among films, against a bar of 2% and 22% for predicting no change", "least_change_taken_as_resolved": "4%"}, "mean coordination number": {"bar": "missed, with an error in a change of 13% (15% among films), against a bar of 10% and 69% for predicting no change", "least_change_taken_as_resolved": "17%"}}, "failed": {"Tauc gap, between like materials": "an error in a change of 29%, against a bar of 9% and 24% for predicting no change"}}, "atoms_in_the_cell": {"Ge": 35, "Se": 65}, "density_g_per_cm3": 4.292, "youngs_modulus_gpa": 16.995, "mean_coordination": 2.7, "mean_bond_length_angstrom": 2.387, "formation_energy_ev_per_atom": -0.202, "bulk_modulus_gpa": 12.56, "shear_modulus_gpa": 6.667, "failures": [], "structure_from_the_learned_potential": {"cubic_cell_side_angstrom": 14.333, "positions_angstrom": {"Ge": [[11.648, 5.556, 11.523], [11.25, 12.202, 8.781], [7.917, 4.627, 1.69], [8.614, 2.844, 5.692], [4.48, 11.945, 13.365], [0.711, 11.326, 0.729], [6.449, 1.19, 5.505], [4.666, 8.67, 0.3], [6.765, 7.087, 4.528], [9.098, 1.949, 12.756], [4.92, 3.965, 4.015], [7.53, 13.579, 12.581], [14.286, 5.913, 9.173], [5.826, 8.442, 7.763], [12.6, 11.198, 12.06], [10.874, 1.897, 1.292], [13.197, 10.22, 5.344], [1.945, 7.771, 1.318], [3.279, 13.348, 6.965], [2.198, 0.424, 0.327], [2.899, 2.475, 12.619], [13.309, 8.053, 3.084], [3.434, 6.991, 8.878], [8.4, 4.384, 12.359], [0.343, 11.769, 8.68], [5.999, 11.976, 6.335], [10.091, 11.097, 6.195], [2.907, 1.1, 3.966], [12.119, 2.484, 4.343], [8.444, 10.522, 4.315], [12.417, 4.697, 6.445], [2.495, 3.749, 9.976], [9.536, 3.867, 9.018], [12.814, 7.865, 13.823], [7.493, 10.788, 0.681]], "Se": [[0.671, 8.909, 13.861], [0.252, 10.021, 3.393], [3.613, 8.368, 6.95], [13.006, 1.679, 2.318], [3.312, 9.571, 2.078], [6.344, 9.409, 4.206], [6.933, 10.551, 7.99], [7.509, 4.474, 10.133], [5.564, 14.086, 7.523], [7.469, 12.67, 4.604], [4.652, 6.293, 3.848], [1.524, 7.396, 10.181], [9.374, 10.907, 2.158], [5.431, 7.648, 9.97], [0.66, 10.224, 6.896], [9.391, 12.973, 7.524], [9.685, 6.386, 12.522], [0.605, 6.353, 2.644], [11.601, 8.03, 1.495], [4.18, 9.747, 12.581], [8.483, 0.594, 10.887], [2.526, 12.644, 9.089], [7.627, 0.845, 0.028], [11.256, 3.373, 10.61], [13.091, 2.396, 6.493], [6.685, 4.945, 13.951], [8.562, 11.465, 13.0], [3.45, 4.775, 8.103], [2.208, 12.751, 13.28], [11.225, 9.938, 7.991], [10.204, 1.025, 4.695], [3.814, 11.541, 5.531], [1.611, 14.027, 2.5], [3.643, 6.532, 0.258], [1.909, 0.719, 6.112], [12.311, 7.019, 9.81], [3.264, 1.57, 10.443], [10.956, 12.587, 11.078], [8.596, 6.353, 3.227], [10.263, 5.389, 7.298], [0.744, 1.872, 13.497], [11.274, 1.208, 13.426], [12.987, 12.287, 14.111], [0.13, 10.548, 10.724], [11.822, 12.046, 4.83], [5.399, 13.242, 11.636], [5.574, 12.16, 1.158], [5.325, 3.213, 6.199], [10.2, 4.187, 1.082], [14.318, 6.073, 6.825], [13.337, 5.607, 13.203], [9.281, 0.59, 2.492], [4.231, 1.578, 0.033], [9.14, 1.85, 7.886], [11.996, 8.165, 5.064], [11.873, 4.829, 4.133], [11.372, 9.162, 12.441], [7.29, 6.806, 6.816], [13.171, 13.481, 8.183], [6.648, 2.897, 2.707], [0.127, 3.625, 9.782], [2.696, 3.371, 3.366], [2.984, 4.765, 12.058], [6.988, 8.47, 0.537], [5.06, 0.251, 3.706]]}}, "structure_relaxed_by_dft": {"cubic_cell_side_angstrom": 14.373, "positions_angstrom": {"Ge": [[11.645, 5.632, 11.641], [11.415, 12.401, 9.0], [7.852, 4.627, 1.704], [8.586, 2.781, 5.757], [4.389, 12.018, 13.213], [0.758, 11.317, 0.791], [6.506, 1.072, 5.536], [4.611, 8.714, 0.154], [6.591, 7.203, 4.387], [9.124, 1.904, 12.848], [4.93, 3.857, 4.058], [7.47, 13.599, 12.428], [14.286, 5.978, 9.261], [5.829, 8.416, 7.739], [12.721, 11.333, 12.183], [10.886, 1.932, 1.375], [13.189, 10.42, 5.455], [1.914, 7.826, 1.286], [3.428, 13.209, 6.96], [2.213, 0.411, 0.3], [2.886, 2.449, 12.566], [13.344, 8.227, 3.159], [3.406, 6.974, 8.844], [8.426, 4.353, 12.442], [0.394, 11.881, 8.778], [6.259, 11.843, 6.297], [9.972, 10.924, 6.616], [3.064, 0.91, 3.949], [12.135, 2.58, 4.428], [8.697, 10.101, 4.002], [12.416, 4.83, 6.525], [2.441, 3.736, 9.894], [9.608, 3.911, 9.072], [12.778, 8.002, 13.921], [7.447, 10.828, 0.342]], "Se": [[0.626, 8.978, 13.891], [0.252, 10.194, 3.477], [3.581, 8.44, 6.983], [13.036, 1.794, 2.396], [3.325, 9.61, 1.995], [6.234, 9.471, 3.955], [6.878, 10.504, 8.156], [7.553, 4.411, 10.191], [5.729, 13.977, 7.502], [7.87, 12.432, 4.713], [4.527, 6.162, 3.878], [1.557, 7.41, 10.233], [9.234, 11.135, 1.74], [5.454, 7.5, 9.914], [0.688, 10.403, 6.933], [9.47, 13.035, 7.887], [9.625, 6.426, 12.564], [0.563, 6.478, 2.666], [11.617, 8.245, 1.581], [4.116, 9.798, 12.455], [8.571, 0.654, 10.879], [2.684, 12.507, 9.099], [7.692, 0.632, 14.359], [11.277, 3.432, 10.747], [13.162, 2.537, 6.557], [6.646, 4.875, 13.978], [8.237, 11.365, 12.538], [3.321, 4.779, 7.984], [2.114, 12.802, 13.254], [11.599, 10.148, 8.465], [10.235, 1.047, 4.779], [4.053, 11.455, 5.495], [1.677, 13.982, 2.471], [3.561, 6.572, 0.164], [2.028, 0.518, 6.078], [12.346, 7.112, 9.954], [3.116, 1.521, 10.363], [11.192, 12.868, 11.316], [8.481, 6.386, 3.186], [10.287, 5.531, 7.443], [0.759, 1.913, 13.561], [11.326, 1.255, 13.546], [13.035, 12.283, 14.318], [0.258, 10.707, 10.876], [11.715, 12.136, 5.126], [5.274, 13.437, 11.545], [5.516, 12.176, 0.921], [5.243, 3.021, 6.243], [10.155, 4.206, 1.128], [14.296, 6.228, 6.914], [13.275, 5.698, 13.38], [9.392, 0.517, 2.564], [4.241, 1.567, 14.316], [9.421, 1.877, 7.906], [12.061, 8.281, 5.138], [11.804, 4.919, 4.219], [11.412, 9.308, 12.495], [7.255, 6.853, 6.642], [13.372, 13.703, 8.394], [6.665, 2.837, 2.718], [0.063, 3.674, 9.837], [2.761, 3.165, 3.329], [3.041, 4.733, 11.969], [6.929, 8.492, 0.339], [5.25, 0.078, 3.691]]}}, "run_times": ["melt and quench on a learned NEP in LAMMPS, and an anneal on PET-MAD-S 1.6, 6 runs (100 atoms): 713 to 1,383 s each on 4 vCPUs (AMD EPYC, Intel Xeon).", "r²SCAN+rVV10 relaxation in VASP, 6 runs (100 atoms): 389 to 2,825 s each on 16 vCPUs (AMD EPYC, Intel Xeon).", "r²SCAN response to a field in VASP, 4 runs (100 atoms): 1,396 to 2,297 s each on 16 vCPUs (AMD EPYC).", "r²SCAN+rVV10 force constants in VASP, 4 runs (100 atoms): 418 to 488 s each on 16 vCPUs (AMD EPYC, Intel Xeon).", "r²SCAN+rVV10 elastic constants in VASP, 6 runs (100 atoms): 781 to 1,011 s each on 16 vCPUs (AMD EPYC, Intel Xeon).", "HSE06 levels in VASP, 4 runs (100 atoms): 139 to 210 s each on 16 vCPUs (AMD EPYC, Intel Xeon).", "r²SCAN optical spectrum in VASP, 4 runs (100 atoms): 366 to 671 s each on 16 vCPUs (AMD EPYC, Intel Xeon)."]}